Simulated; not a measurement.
{"formula": "Rb7Fe2O8", "space_group": "P2_1/c", "property": "electric field gradients and quadrupole couplings", "method": {"name": "r²SCAN+U (U = 2.5 eV on Fe)", "program": "dft", "known_error": "In our tests on 74 crystals, none a known magnet or with a U, 83 quadrupole couplings lay typically 10% from the measured ones, but small ones can be far off, and in four salts with nearly degenerate d orbitals Fe's Mössbauer splittings were mostly 1.6 to 3 times too large."}, "notes": ["The gradients are for atoms at rest. Vzz is the tensor's principal value of largest size. A coupling is the size of eQVzz/h, for the isotope's tabulated quadrupole moment Q (Stone, IAEA, INDC(NDS)-0833, 2021). A site's number counts its element's sites in the structure's order.", "The gradients are those of the magnetic state, whose order, uneven filling of the orbitals or slight distortion can give a site a gradient or an asymmetry that the structure's symmetry forbids. Where it makes a site's atoms differ, the largest is given. An NQR line leaves out the hyperfine field of that order, which would split it.", "The remaining notes are on the crystal's structure and ground state.", "In our tests on oxides, the gap in r²SCAN with a U missed measured ones by 0.5 eV on average, and was about as often too wide as too narrow.", "r²SCAN+U can choose the wrong magnetic order, or give one to a crystal that really has none."], "caution": "Some of these results are doubtful; see the notes after them.", "structure": {"cell": {"a": 6.474, "b": 10.442, "c": 20.511, "beta": 93.83}, "sites": [["Rb", "4e", 0.0861, 0.0359, 0.1414], ["Rb", "4e", 0.1022, 0.6705, 0.8001], ["Rb", "4e", 0.21, 0.0531, 0.4506], ["Rb", "4e", 0.291, 0.7053, 0.1435], ["Rb", "4e", 0.2899, 0.1164, 0.9657], ["Rb", "4e", 0.3858, 0.493, 0.2829], ["Rb", "4e", 0.397, 0.1658, 0.6199], ["Fe", "4e", 0.2159, 0.1612, 0.2973], ["Fe", "4e", 0.2219, 0.7173, 0.4752], ["O", "4e", 0.0135, 0.2158, 0.5535], ["O", "4e", 0.0252, 0.581, 0.2249], ["O", "4e", 0.1324, 0.2024, 0.8425], ["O", "4e", 0.2292, 0.6113, 0.5393], ["O", "4e", 0.2962, 0.6448, 0.4054], ["O", "4e", 0.3771, 0.2302, 0.2386], ["O", "4e", 0.3741, 0.0311, 0.3299], ["O", "4e", 0.4029, 0.6728, 0.0051]], "relaxed_in": "r²SCAN+U (U = 2.5 eV on Fe)", "starting_structure": "a calculated one from the Materials Project"}, "values": {"sites": {"Rb1": {"Vzz_1e21_V_per_m2": -4.66, "asymmetry": 0.81, "Vzz_axis": "at 13° to its shortest bond (to O)", "isotope": "87Rb", "quadrupole_coupling_size_MHz": 15.0, "highest_NQR_line_MHz": 8.3}, "Rb2": {"Vzz_1e21_V_per_m2": 8.44, "asymmetry": 0.82, "Vzz_axis": "at 73° to its shortest bond (to O)", "isotope": "87Rb", "quadrupole_coupling_size_MHz": 27.2, "highest_NQR_line_MHz": 15.1}, "Rb3": {"Vzz_1e21_V_per_m2": 3.63, "asymmetry": 0.62, "Vzz_axis": "at 89° to its shortest bond (to O)", "isotope": "87Rb", "quadrupole_coupling_size_MHz": 11.7, "highest_NQR_line_MHz": 6.22}, "Rb4": {"Vzz_1e21_V_per_m2": 12.2, "asymmetry": 0.15, "Vzz_axis": "at 74° to its shortest bond (to O)", "isotope": "87Rb", "quadrupole_coupling_size_MHz": 39.4, "highest_NQR_line_MHz": 19.8}, "Rb5": {"Vzz_1e21_V_per_m2": -2.95, "asymmetry": 0.76, "Vzz_axis": "towards a neighbouring O", "isotope": "87Rb", "quadrupole_coupling_size_MHz": 9.52, "highest_NQR_line_MHz": 5.2}, "Rb6": {"Vzz_1e21_V_per_m2": -8.0, "asymmetry": 0.96, "Vzz_axis": "towards a neighbouring O", "isotope": "87Rb", "quadrupole_coupling_size_MHz": 25.8, "highest_NQR_line_MHz": 14.8}, "Rb7": {"Vzz_1e21_V_per_m2": 5.0, "asymmetry": 0.64, "Vzz_axis": "at 73° to its shortest bond (to O)", "isotope": "87Rb", "quadrupole_coupling_size_MHz": 16.1, "highest_NQR_line_MHz": 8.6}, "Fe1": {"Vzz_1e21_V_per_m2": 2.15, "asymmetry": 0.18}, "Fe2": {"Vzz_1e21_V_per_m2": -4.01, "asymmetry": 0.63}, "O1": {"Vzz_1e21_V_per_m2": 6.29, "asymmetry": 0.75, "isotope": "17O", "quadrupole_coupling_size_MHz": 3.89, "highest_NQR_line_MHz": 1.07}, "O2": {"Vzz_1e21_V_per_m2": 6.38, "asymmetry": 0.7, "isotope": "17O", "quadrupole_coupling_size_MHz": 3.95, "highest_NQR_line_MHz": 1.1}, "O3": {"Vzz_1e21_V_per_m2": 6.27, "asymmetry": 0.62, "isotope": "17O", "quadrupole_coupling_size_MHz": 3.88, "highest_NQR_line_MHz": 1.09}, "O4": {"Vzz_1e21_V_per_m2": 8.53, "asymmetry": 0.48, "isotope": "17O", "quadrupole_coupling_size_MHz": 5.28, "highest_NQR_line_MHz": 1.52}, "O5": {"Vzz_1e21_V_per_m2": 11.2, "asymmetry": 0.35, "isotope": "17O", "quadrupole_coupling_size_MHz": 6.94, "highest_NQR_line_MHz": 2.04}, "O6": {"Vzz_1e21_V_per_m2": 6.26, "asymmetry": 0.76, "isotope": "17O", "quadrupole_coupling_size_MHz": 3.87, "highest_NQR_line_MHz": 1.06}, "O7": {"Vzz_1e21_V_per_m2": 6.74, "asymmetry": 0.5, "isotope": "17O", "quadrupole_coupling_size_MHz": 4.17, "highest_NQR_line_MHz": 1.2}, "O8": {"Vzz_1e21_V_per_m2": 10.2, "asymmetry": 0.47, "isotope": "17O", "quadrupole_coupling_size_MHz": 6.32, "highest_NQR_line_MHz": 1.82}}}, "ground_state": {"method": "r²SCAN+U", "program": "dft", "energy_above_hull_meV_per_atom": 0, "magnetic_order": "ferromagnetic"}, "notes_on_the_results": {"notes": ["Where the asymmetry is near 1, Vzz's sign and axis say little.", "The remaining notes are on the crystal's structure and ground state.", "The electrons with a U may settle in several states, and this is the lowest that a search found in this cell."]}, "run_times": {"this_property": ["r²SCAN+U single point with electric field gradients (68 atoms, 30 k-points, spin-polarised): 3.1 min on 16 vCPUs (AMD EPYC)."]}}